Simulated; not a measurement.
{"formula": "LaY3Se4", "space_group": "Pm-3m", "property": "Bader charges", "method": {"name": "r²SCAN+rVV10, with Bader's analysis of the density", "program": "our DFT code", "known_error": "In our tests on over 100 crystals, our DFT code's and VASP's mean charges of an element differed by 0.01 e in the median, and by about 0.3 e at most, in perchlorates, where our DFT code's match a calculation with all the electrons."}, "notes": ["Sites are numbered by element in the order of the structure's list, and are given only where an element's atoms differ by 0.05 e or more.", "A Bader charge is not an oxidation state: in a salt it's usually smaller, and in an alloy it also counts how the atoms share the space.", "Our own script averages the atoms' charges, and gives any maximum of the density on a bond between two like atoms of a non-metal or metalloid to those atoms.", "Electrons between the atoms, as in an electride, count as an atom's unless the density has a maximum there."], "structure": {"cell": {"a": 5.837}, "sites": [["La", "1a", 0, 0, 0], ["Y", "3c", 0, 0.5, 0.5], ["Se", "1b", 0.5, 0.5, 0.5], ["Se", "3d", 0.5, 0, 0]], "relaxed_in": "r²SCAN+rVV10", "starting_structure": "a calculated one from the Alexandria database"}, "values": {"mean_charges_e": {"La": 1.5, "Y": 1.69, "Se": -1.64}, "charges_of_unlike_sites_e": {"Se1": -1.69, "Se2": -1.62}, "mean_basin_volumes_Å3": {"La": 21.3, "Y": 16.8, "Se": 31.8}}, "ground_state": {"method": "r²SCAN+rVV10", "program": "our DFT code", "energy_above_hull_meV_per_atom": 42, "magnetic_order": "none"}, "notes_on_the_results": {"notes": ["The remaining notes are on the crystal's structure and ground state.", "Another structure of this formula, one from Alexandria in space group P6_3/mmc, lies 34 meV per atom below the crystal."]}, "run_times": {"this_property": ["Our DFT code, r²SCAN+rVV10 single point with Bader charges (8 atoms, 500 k-points): 17 s on 4 vCPUs (Intel Xeon)."]}}